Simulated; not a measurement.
{"formula": "C8HKN4O2", "space_group": "P2_1/c", "property": "relaxed structure and formation energy", "method": {"name": "r²SCAN+rVV10", "program": "dft", "known_error": "On molecular and organic crystals with hydrogen in our tests, none with a Hubbard U, it put 14 formation energies 0.1 eV per atom below their measured enthalpies, and made volumes 5% too small, on average. Its competing phases and elements may have used any of our builds. Put on one zero, their energies agreed within 0.13 meV per atom in nine of ten, but about one magnetic run in fifty ended in another state."}, "notes": ["The hull is built from a list of measured and predicted phases of these elements, in the same method. Most of those were relaxed by a learned potential and then loosely by DFT, which in a few left the potential's cell as it was.", "An organic compound can lie far above the hull and still keep, since its bonds change only over high barriers.", "The groups are judged by their atoms' distances, and leave out bonds to metals.", "A label such as C1 counts that element's sites, in the structure's order.", "The formation energy is relative to bcc K, graphite, O₂ molecules, N₂ molecules and H₂ molecules.", "Our list of phases has no other structure of this formula, so none was compared.", "The gap in r²SCAN+rVV10 is typically 20 to 30% too narrow, by our tests."], "caution": "Some of these results are doubtful; see the notes after them.", "values": {"formation_energy_eV_per_atom": -0.195, "energy_above_hull_meV_per_atom": 300, "cohesive_energy_eV_per_atom": 5.81, "band_gap_eV": 1.57, "gap_is_direct": false, "least_direct_gap_eV": 1.72, "density_g_per_cm3": 1.87, "volume_Å3_per_atom": 12.46, "magnetic_order": "none", "covalent_groups_of_non_metals_per_formula_unit": {"C8HN4O2": 1}, "dimensions_of_bonding": 3, "is_polar": false, "nearest_neighbours_Å": {"N–H": 1.02, "C–N": 1.16, "C–O": 1.22, "C–C": 1.39, "K–O": 2.77}, "neighbours": {"K": "3 O (1 at 2.77, 1 at 2.82 and 1 at 2.95 Å) and 6 N at 2.90 to 3.11 Å", "C1 and C3": "1 O at 1.22 Å, 1 N at 1.37 to 1.41 Å and 1 C at 1.45 to 1.50 Å", "C2, C4 and C6": "1 N at 1.16 Å and 1 C at 1.39 to 1.41 Å (N–C–C 175 to 178°)", "C5 and C7": "3 C at 1.39 to 1.45 Å", "C8": "3 C (2 at 1.39 and 1 at 1.50 Å)", "O1": "1 C at 1.22 Å and 1 K at 2.95 Å", "O2": "1 C at 1.22 Å and 2 K at 2.77 and 2.82 Å", "N1": "1 H at 1.02 Å and 2 C at 1.37 and 1.41 Å (C–N–C 112°)", "N2": "1 C at 1.16 Å and 1 K at 2.90 Å", "N3": "1 C at 1.16 Å and 3 K (1 at 2.93, 1 at 3.02 and 1 at 3.11 Å)", "N4": "1 C at 1.16 Å and 2 K at 2.90 and 2.95 Å", "H": "1 N at 1.02 Å, facing 1 O at 2.09 Å (N–H···O 144°)"}, "lowest_mixture_of_other_formulas": [{"formula": "C", "share_of_atoms": 0.41}, {"formula": "K2C3O3N3H", "space_group": "Cmcm", "share_of_atoms": 0.281, "formation_energy_eV_per_atom": -1.063}, {"formula": "N2", "space_group": "P4_2/mnm", "share_of_atoms": 0.172, "formation_energy_eV_per_atom": -0.047, "structure_is_from": "the Materials Project"}, {"formula": "KHCO3", "space_group": "P-1", "share_of_atoms": 0.094, "formation_energy_eV_per_atom": -1.664, "structure_is_from": "the Materials Project"}, {"formula": "NH4CH2O2N", "space_group": "Ibam", "share_of_atoms": 0.043, "formation_energy_eV_per_atom": -0.731, "structure_is_from": "the Materials Project"}], "energy_above_that_mixture_meV_per_atom": 300}, "structure": {"cell": {"a": 4.007, "b": 9.325, "c": 21.455, "beta": 95.96}, "sites": [["K", "4e", 0.1538, 0.1121, 0.402], ["C", "4e", 0.1757, 0.1231, 0.2211], ["C", "4e", 0.2693, 0.5164, 0.4387], ["C", "4e", 0.3196, 0.1987, 0.6552], ["C", "4e", 0.3322, 0.7319, 0.9609], ["C", "4e", 0.3457, 0.0558, 0.172], ["C", "4e", 0.3757, 0.5926, 0.6676], ["C", "4e", 0.3914, 0.6512, 0.4219], ["C", "4e", 0.4388, 0.1609, 0.1311], ["O", "4e", 0.0584, 0.0664, 0.2652], ["O", "4e", 0.3568, 0.0808, 0.6326], ["N", "4e", 0.1625, 0.2294, 0.7072], ["N", "4e", 0.1699, 0.0967, 0.9494], ["N", "4e", 0.2727, 0.6422, 0.9956], ["N", "4e", 0.3928, 0.7165, 0.6639], ["H", "4e", 0.0655, 0.1512, 0.7331]], "relaxed_in": "r²SCAN+rVV10", "before_relaxation": {"source": "a measured one from the Crystallography Open Database", "space_group": "P2_1/c", "cell": {"a": 4.161, "b": 9.391, "c": 21.571, "beta": 95.02}, "sites": [["K", "4e", 0.1453, 0.1131, 0.4006], ["C", "4e", 0.178, 0.1254, 0.2198], ["C", "4e", 0.2696, 0.5154, 0.438], ["C", "4e", 0.3241, 0.198, 0.6543], ["C", "4e", 0.3285, 0.7323, 0.9608], ["C", "4e", 0.3456, 0.0585, 0.1718], ["C", "4e", 0.3752, 0.5909, 0.6676], ["C", "4e", 0.3885, 0.651, 0.4213], ["C", "4e", 0.4417, 0.1616, 0.1308], ["O", "4e", 0.0596, 0.0709, 0.2636], ["O", "4e", 0.3616, 0.0816, 0.6319], ["N", "4e", 0.1679, 0.2283, 0.7057], ["N", "4e", 0.1762, 0.0957, 0.9484], ["N", "4e", 0.2725, 0.6441, 0.9949], ["N", "4e", 0.3943, 0.7116, 0.6634], ["H", "4e", 0.095, 0.164, 0.726]]}}, "measured": ["Measured at an unlisted temperature: a = 4.161 Å, b = 9.391 Å, c = 21.571 Å and β = 95.02° (Tafeenko et al., Acta Crystallographica C, 2003; COD 2013567). The relaxed volume is 5.0% smaller. In the measured cell, the relaxed fractional coordinates put every atom but H within 0.06 Å of its measured place, and every H within 0.24 Å. A measured place of H is often rough, above all where it was found with X-rays, which hardly see H and put it too near the atom that it is bonded to."], "notes_on_the_results": {"notes": ["DFT reaches this structure both by itself and after a learned potential has taken the relaxation's first steps. No distortion of lower symmetry was looked for, except any that an order of spins or orbitals brings, so the crystal may be unstable against one.", "Its volume ends 5% smaller than in the measured structure from which it began.", "No moments survive from a start with parallel spins.", "The band gap is indirect, from the zone-boundary point k = (0.5, 0, 0) to Γ. The least direct gap lies at Γ. Here k is in the reciprocal axes of the conventional cell."]}, "run_times": {"relaxation_and_ground_state": ["The learned potential PET-MAD, first guess at the structure, which DFT may not use (64 atoms): 41 s on 4 vCPUs (AMD EPYC).", "r²SCAN+rVV10 single point, 3 runs (64 atoms): from 16 s to 18 s (both of those: 12 k-points, spin-polarised) on 16 vCPUs (AMD EPYC), summing to 51 s.", "r²SCAN+rVV10 relaxation, 3 runs (64 atoms): from 11 s (12 k-points, 2 steps) to 26 s (12 k-points, 10 steps) on 16 vCPUs (AMD EPYC), summing to 62 s.", "r²SCAN+rVV10 single point with band energies, 3 runs (64 atoms, 12 k-points): from 13 s (bands at 10 k-points) to 26 s (bands at 50 k-points) on 16 vCPUs (AMD EPYC), summing to 54 s.", "Together these used 47 vCPU-minutes."]}}